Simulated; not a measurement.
{"formula": "GdCuSi", "space_group": "P6_3/mmc", "property": "Bader charges", "method": {"name": "r²SCAN, with Bader's analysis of the density", "program": "our DFT code", "known_error": "In our tests on over 100 crystals, our DFT code's and VASP's mean charges of an element differed by 0.01 e in the median, and by about 0.3 e at most, in perchlorates, where our DFT code's match a calculation with all the electrons."}, "notes": ["A Bader charge is not an oxidation state: in a salt it's usually smaller, and in an alloy it also counts how the atoms share the space.", "Our own script averages the atoms' charges, and gives any maximum of the density on a bond between two like atoms of a non-metal or metalloid to those atoms.", "Electrons between the atoms, as in an electride, count as an atom's unless the density has a maximum there.", "The remaining notes are on the crystal's structure and ground state.", "r²SCAN can choose the wrong magnetic order in a metal."], "caution": "The crystal's structure or ground state is in some doubt; see the notes after the results.", "structure": {"cell": {"a": 4.092, "c": 7.911}, "sites": [["Gd", "2a", 0, 0, 0], ["Cu", "2c", "1/3", "2/3", 0.25], ["Si", "2d", "1/3", "2/3", 0.75]], "relaxed_in": "r²SCAN", "starting_structure": "a calculated one from the Materials Project"}, "values": {"mean_charges_e": {"Gd": 1.61, "Cu": -0.62, "Si": -0.99}, "mean_basin_volumes_Å3": {"Gd": 17.6, "Cu": 17.1, "Si": 22.6}}, "ground_state": {"method": "r²SCAN", "program": "our DFT code", "energy_above_hull_meV_per_atom": 0, "magnetic_order": "ferromagnetic", "kind_of_order_is_decided_in_this_method": false}, "notes_on_the_results": {"notes": ["The remaining notes are on the crystal's structure and ground state.", "Learned potentials relaxed some other structures of this formula and put them higher, and DFT didn't calculate them, so one may still be lower.", "The magnetic order is undecided, since the lowest states are too close to rank with confidence."]}, "run_times": {"this_property": ["Our DFT code, r²SCAN single point with Bader charges (6 atoms, 1,152 k-points, spin-polarised): 66 s on 4 vCPUs (AMD EPYC)."]}}